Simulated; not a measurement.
{"formula": "BiCrBr6", "space_group": "C2", "property": "relaxed structure and formation energy", "method": {"name": "r²SCAN+U+rVV10 (U = 1 eV on Cr)", "program": "dft", "known_error": "On oxides and halides with a U in our tests, it missed measured formation enthalpies by 0.03 eV per atom and volumes by 2% on average. Its competing phases and elements may have used any of our builds. Put on one zero, their energies agreed within 0.13 meV per atom in nine of ten, but about one magnetic run in fifty ended in another state."}, "notes": ["A learned potential took the relaxation's first steps, and DFT finished it. No distortion of lower symmetry was looked for, except any that an order of spins or orbitals brings, so the crystal may be unstable against one.", "The values with spin–orbit coupling rest on a further run, with no atom moved and the spins started along c. All the others leave it out. In our tests on four compounds of Pb, formation energies lay 0.12 eV per atom below measured enthalpies on average without the coupling, and 0.03 below with it.", "The hull is built from a list of measured and predicted phases of these elements, in the same method. Most of those were relaxed by a learned potential and then loosely by DFT, which in a few left the potential's cell as it was.", "The energies of the metals with a U, and of O₂, F₂ and Cl₂, each have a shift that is fitted to measured formation enthalpies.", "A label such as Br1 counts that element's sites, in the structure's order.", "Through its 6 Br, Bi shares edges with 3 Cr. Through its 6 Br, Cr shares edges with 3 Bi.", "Our list of phases has no other structure of this formula, so none was compared.", "In our tests on five chlorides and bromides, the gap in r²SCAN with a U was up to 1.5 eV too narrow.", "r²SCAN+U+rVV10 can choose the wrong magnetic order, or give one to a crystal that really has none."], "caution": "Some of these results are doubtful; see the notes after them.", "structure": {"cell": {"a": 6.803, "b": 11.823, "c": 6.595, "beta": 109.9}, "sites": [["Bi", "2a", 0, 0, 0], ["Cr", "2a", 0, 0.3323, 0], ["Br", "4c", 0.2222, 0.3289, 0.7623], ["Br", "4c", 0.2317, 0.1852, 0.2481], ["Br", "4c", 0.2248, 0.4828, 0.245]], "relaxed_in": "r²SCAN+U+rVV10 (U = 1 eV on Cr)", "before_relaxation": {"source": "a calculated one from the Open Quantum Materials Database", "space_group": "C2", "cell": {"a": 6.968, "b": 12.09, "c": 6.958, "beta": 110.11}, "sites": [["Bi", "2a", 0, 0, 0], ["Cr", "2a", 0, 0.3326, 0], ["Br", "4c", 0.2139, 0.3347, 0.7712], ["Br", "4c", 0.2225, 0.1866, 0.2329], ["Br", "4c", 0.2285, 0.4777, 0.2324]]}}, "values": {"formation_energy_eV_per_atom": -0.885, "energy_above_hull_meV_per_atom": 20, "band_gap_eV": 1.71, "gap_is_direct": false, "least_direct_gap_eV": 1.89, "density_g_per_cm3": 4.93, "volume_Å3_per_atom": 31.18, "magnetic_order": "ferromagnetic", "kind_of_order_is_decided_in_this_method": false, "net_moment_μB_per_formula_unit": 3.0, "formation_energy_with_spin_orbit_eV_per_atom": -0.837, "band_gap_with_spin_orbit_eV": 1.66, "dimensions_of_bonding": 2, "is_polar": true, "nearest_neighbours_Å": {"Cr–Br": 2.52, "Bi–Br": 2.85}, "neighbours": {"Bi": "6 Br (2 at 2.85, 2 at 2.86 and 2 at 2.87 Å) [BiBr₆ octahedron, angles 80 to 95°]", "Cr": "6 Br (2 at 2.52 and 4 at 2.54 Å) [CrBr₆ octahedron]", "Br1": "1 Cr at 2.52 Å and 1 Bi at 2.85 Å (Cr–Br–Bi 94°)", "Br2": "1 Cr at 2.54 Å and 1 Bi at 2.86 Å (Cr–Br–Bi 93°)", "Br3": "1 Cr at 2.54 Å and 1 Bi at 2.87 Å (Cr–Br–Bi 93°)"}, "shortest_distances_of_other_pairs_Å": {"Bi–Cr": 3.93}, "lowest_mixture_of_other_formulas": [{"formula": "BiBr3", "space_group": "C2/m", "share_of_atoms": 0.5, "formation_energy_eV_per_atom": -0.814, "structure_is_from": "the Materials Project"}, {"formula": "CrBr3", "space_group": "R-3", "share_of_atoms": 0.5, "formation_energy_eV_per_atom": -0.996, "structure_is_from": "the Materials Project"}], "energy_above_that_mixture_meV_per_atom": 20}, "notes_on_the_results": {"notes": ["Another state ties with parallel spins, which are shown by convention.", "The lowest orders that were compared lie within 1 meV per magnetic atom of each other, so in this method the crystal would order only below about 10 K, if at all, unless other pairs of spins couple more strongly.", "The strongest bonds, judged by their lengths, form layers, and the shortest contact between those is Br–Br at 3.74 Å.", "The formation energy is relative to rhombohedral Bi, Cr's fitted energy and solid Br₂.", "The magnetic order is undecided, since the lowest states are too close to rank with confidence.", "The gap depends on the order: in r²SCAN+U+rVV10 and on the same k-points, another state, with opposed spins and no net moment, has a gap that is 0.23 eV wider.", "Occupations of the d shells' natural orbitals, out of 1 for each spin, with U = 1 eV on Cr: Cr, majority 0.99 × 3, 0.42 × 2 and minority 0.26, 0.25, 0.07 × 3.", "The band gap is indirect, from a point near k = (0.13, 0.04, 0.32) to the zone-boundary point k = (0, 1, 0.5). Both edges of the gap belong to the majority spin. The least direct gap within one spin lies at the zone-boundary point k = (0.5, 0.5, 0). Here k is in the reciprocal axes of the conventional cell."]}, "run_times": {"relaxation_and_ground_state": ["The learned potential PET-OMat, first guess at the structure, which DFT may not use (8 atoms): 8 s on 4 vCPUs (AMD EPYC).", "r²SCAN+U+rVV10 single point, 10 runs: from 12 s (8 atoms, 3×3×3 k-mesh, spin-polarised, light settings) to 40 s (8 atoms, 32 k-points, spin-polarised) on 4 vCPUs (Intel Xeon), summing to 3.1 min.", "r²SCAN+U+rVV10 single point, 2 runs (16 atoms, 18 k-points, spin-polarised, light settings): 4 to 5 s each on 16 vCPUs (AMD EPYC).", "r²SCAN+U+rVV10 relaxation, 5 runs (spin-polarised): from 8 s (8 atoms, 180 k-points, 2 steps) to 28 s (16 atoms, 96 k-points, 2 steps) on 16 vCPUs, summing to 81 s.", "r²SCAN+U+rVV10 single point with band energies, 3 runs (8 atoms, 192 k-points, spin-polarised): from 11 s (bands at 63 k-points) to 19 s (bands at 17 k-points) on 16 vCPUs (AMD EPYC), summing to 44 s.", "r²SCAN+U+rVV10 single point with band energies (8 atoms, 3×3×3 k-mesh, bands at 17 k-points, spin-polarised): 42 s on 4 vCPUs (Intel Xeon).", "r²SCAN+U+rVV10+SOC single point with band energies (8 atoms, 3×3×3 k-mesh, bands at 17 k-points): 7 s on 16 vCPUs (AMD EPYC).", "Together these used 53 vCPU-minutes."]}}